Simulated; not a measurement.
{"formula": "CaIr2Sb2", "space_group": "P4/nmm", "property": "optical response and colour of a metal", "method": {"name": "r²SCAN", "program": "dft", "known_error": "In our tests on 21 metals, its reflectance near 633 nm missed the measured one by 4 percentage points in the median, but by 19 to 28 in copper, TiN and AuAl₂, and in an earlier test by 38 in VN."}, "notes": ["The spectrum is that of independent particles, without local fields or spin–orbit coupling. The free electrons' damping isn't calculated, but taken as 0.1 eV. The transitions between bands are smeared by 0.1 eV, and their lifetimes, which would smooth peaks and dips, are left out.", "A reflectance is a flat surface's at normal incidence, and the colour is that of its mirror reflection in daylight. They and ε are means over polarisations. The film is free-standing and has that mean ε, and the sunlight is AM1.5G. The sphere is far smaller than the wavelength, and a value for a range is a mean over photon energy.", "The lowest plasmon is taken as the first energy at which ε₁ rises through zero with an ε₂ under 2, or under 5 if that zero is sharp. The strongest peak of energy loss can lie far higher. Over 8 eV ε₁ often grazes zero, so the plasmon can be many eV wide, and another zero could have counted. Its energy hasn't been tested against measurement."], "values": {"unscreened_plasma_energy_of_free_electrons_eV": 3.8, "least_unscreened_plasma_energy_over_polarisations_eV": 2.4, "polarisation_of_plasmon_and_onset": "across c", "lowest_plasmon_eV": 17.32, "interband_onset_eV": null, "reflectance_percent": {"450 nm": 37, "550 nm": 46, "633 nm": 56, "650 nm": 56}, "permittivity_at_633_nm": {"ε1": -4.2, "ε2": 14}, "interband_ε2": {"0.5 eV": 40, "0.75 eV": 36, "1 eV": 31, "1.25 eV": 26, "1.5 eV": 20, "2 eV": 13, "3 eV": 7.6, "5 eV": 8.0}, "plasmonic_quality_−ε1/ε2_at_633_nm": 0.29, "colour_CIELAB": {"L*": 74, "a*": 6, "b*": 12, "C*": 14}, "sunlight_absorbed_by_an_opaque_piece_percent": 46, "daylight_through_a_10_nm_film_percent": 40, "width_of_hyperbolic_range_eV": 0.0, "absorption_of_a_small_sphere_in_water_um2_per_um3": {"400 to 700 nm": 23, "700 to 1350 nm": 6.4}, "mean_interband_ε2_from_800_to_2500_nm": 30}, "structure": {"origin_choice": 2, "cell": {"a": 4.433, "c": 10.822}, "sites": [["Ca", "2c", 0.25, 0.25, 0.2452], ["Ir", "2a", 0.75, 0.25, 0], ["Ir", "2c", 0.25, 0.25, 0.6274], ["Sb", "2b", 0.75, 0.25, 0.5], ["Sb", "2c", 0.25, 0.25, 0.8648]], "relaxed_in": "r²SCAN", "starting_structure": "a calculated one from the Alexandria database"}, "ground_state": {"method": "r²SCAN", "program": "dft", "energy_above_hull_meV_per_atom": 78, "magnetic_order": "none"}, "notes_on_the_results": {"notes": ["The free electrons' plasma energy is 3.80 eV (4.3 across c and 2.4 along c). The plasmon is given for light polarised across c, where the crystal conducts best. That polarisation's ε₁ first rises through zero at 1.51 eV, but with an ε₂ of 17 that is too damped to count as a plasmon. The lowest zero that is sharp, or has little loss, is the plasmon at 17.32 eV.", "Up to 8 eV, the mean ε₂ of the transitions between bands has local peaks of 9.6 at 3.6 eV and 9.1 at 6.1 eV. For light polarised across c, the ε₂ of the transitions between bands is already over 1 at 0.3 eV, the lowest energy that is looked at, so no onset is given. A clear window, in which it stays under 1 just above the plasmon, is looked for only where the plasmon lies under 5 eV.", "At 633 nm, by axis, ε is −1.6 + 15i across c and −9.3 + 13i along c. Depending on the polarisation, it reflects 51% across c and 65% along c, a contrast of 13 points by the unrounded values.", "The absorption of a small sphere of it in water has no strong, clear peak between 0.5 and 5 eV. The sphere's plasmon needs ε₁ near −3.5 and a small ε₂.", "From 6.86 eV to 7.66 eV, ε₁ is negative for one polarisation and positive for another, and that is the widest of several such stretches. But to count as hyperbolic it has to be larger in size than ε₂ in both, and no such range is 0.05 eV wide. Within that stretch it comes nearest at 7.24 eV, where ε is −0.98 + 6.8i across c and 1.4 + 5.9i along c."]}, "run_times": {"this_property": ["r²SCAN single point with independent-particle optics (10 atoms, 294 k-points, 147-point k-mesh for the optics, 167 bands, k·p interpolation between the k-points): 87 s on 4 vCPUs (AMD EPYC)."]}}